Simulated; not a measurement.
{"formula": "TlRhPaS3", "space_group": "Cmcm", "property": "electric field gradients and quadrupole couplings", "method": {"name": "r²SCAN", "program": "dft", "known_error": "In our tests on 74 crystals, 83 quadrupole couplings of various elements lay typically 10% from the measured ones, and within 25% four times in five, though small ones can be far off."}, "notes": ["The gradients are for atoms at rest. Vzz is the tensor's principal value of largest size. A coupling is the size of eQVzz/h, for the isotope's tabulated quadrupole moment Q (Stone, IAEA, INDC(NDS)-0833, 2021). A site's number counts its element's sites in the structure's order.", "Spin–orbit coupling is left out, which can move the gradients at and beside Tl and Pa. In our tests it moved some heavy elements' by next to nothing, and Bi's in Bi₂Se₃ by over half.", "We haven't compared a gradient at Tl with measurement, so the known error doesn't cover it.", "The remaining notes are on the crystal's structure and ground state.", "Few compounds of Pa have been made, so a missing competing phase is likelier than usual.", "r²SCAN puts the filled 5f levels of protactinium too high and the empty ones too low, which can close a gap."], "caution": "Some of these results are doubtful; see the notes after them.", "values": {"sites": {"Tl": {"Vzz_1e21_V_per_m2": -4.33, "asymmetry": 0.45}, "Rh": {"Vzz_1e21_V_per_m2": -12.6, "asymmetry": 0.78}, "Pa": {"Vzz_1e21_V_per_m2": null}, "S1": {"Vzz_1e21_V_per_m2": 8.55, "asymmetry": 0.87, "Vzz_axis": "along a", "isotope": "33S", "quadrupole_coupling_size_MHz": 14.3, "highest_NQR_line_MHz": 8.02}, "S2": {"Vzz_1e21_V_per_m2": 5.81, "asymmetry": 0.14, "Vzz_axis": "at 21° to its shortest bond (to Rh)", "isotope": "33S", "quadrupole_coupling_size_MHz": 9.75, "highest_NQR_line_MHz": 4.89}}}, "structure": {"cell": {"a": 3.729, "b": 14.629, "c": 10.195}, "sites": [["Tl", "4c", 0, 0.2476, 0.25], ["Rh", "4c", 0, 0.5337, 0.25], ["Pa", "4a", 0, 0, 0], ["S", "4c", 0, 0.9378, 0.25], ["S", "8f", 0, 0.3708, 0.5529]], "relaxed_in": "r²SCAN", "starting_structure": "a calculated one from the Alexandria database"}, "ground_state": {"method": "r²SCAN", "program": "dft", "energy_above_hull_meV_per_atom": 0, "magnetic_order": "none"}, "notes_on_the_results": {"notes": ["In 10²¹ V/m², Vzz comes out as +7.97 (asymmetry 0.70) at Pa. That isn't given as a value, since the f shell may be partly filled, and this calculation can't be relied on for which of its orbitals are filled.", "By Löwdin's projections, S1's p orbital along the axis of Vzz holds 1.34 electrons, and the two across it 1.49 each on average; S2's p orbital along the axis of Vzz holds 1.45 electrons, and the two across it 1.51 each on average. These counts move charge from anions to cations, so they compare only between sites with like neighbours, and to about 0.03 electron. In our tests an imbalance of under 0.2 electron followed the gradient poorly.", "At Tl and Rh, a coarser mesh of k-points may change the gradient by up to a quarter, or by 0.04 × 10²¹ V/m² where it is small.", "Where the asymmetry is near 1, Vzz's sign and axis say little."]}, "run_times": {"this_property": ["r²SCAN single point with electric field gradients, 2 runs (12 atoms): 48 s (432 k-points) and 61 s (800 k-points) on 16 vCPUs (Intel Xeon).", "r²SCAN single point (12 atoms, 432 k-points): 45 s on 16 vCPUs (Intel Xeon).", "Together these used 41 vCPU-minutes."]}}